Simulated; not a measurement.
{"formula": "ZrAl2", "space_group": "P6_3/mmc", "property": "relaxed structure and ground state", "method": {"name": "PBE0", "program": "dft", "in_general": "The crystal is relaxed with density functional theory in a plane-wave PAW code, using PBE0, a hybrid functional with a quarter of exact exchange, with spin. DFT starts from a learned potential's guess (PET-MAD or PET-OMat) where that lies near the starting structure, and from the starting structure too where the guess goes far. A few collinear magnetic orders are tried wherever a moment survives, and the relaxation keeps the starting symmetry unless such an order lowers it. All this is at 0 K, for perfectly ordered crystals, without zero-point energy, spin–orbit coupling, a Hubbard U or long-range dispersion forces. Here r²SCAN relaxes each crystal first and searches its magnetic orders. PBE0 then relaxes it again on a coarser k-mesh, and its energy is corrected to the usual mesh by the change that r²SCAN shows between the two. In HSE06, where we tested it, that leaves an error of about 2 meV per atom in an insulator, and up to 20 in a metal. Where both functionals give a crystal no moments and a gap of over 0.15 eV, and r²SCAN shows that the coarser mesh displaces its structure, that is corrected in the same way."}, "notes": ["PBE0 began from r²SCAN's result, and ran on a coarser k-mesh. Its energy is corrected to the usual mesh by the change that r²SCAN shows between the two, which in a metal leaves it uncertain by 5 to 20 meV per atom."], "structure": {"cell": {"a": 5.273, "c": 8.727}, "sites": [["Zr", "4f", "1/3", "2/3", 0.0665], ["Al", "2a", 0, 0, 0], ["Al", "6h", 0.829, 0.658, 0.25]], "relaxed_in": "PBE0", "starting_structure": "a calculated one from the Materials Project", "before_relaxation": {"space_group": "P6_3/mmc", "cell": {"a": 5.276, "c": 8.739}, "sites": [["Zr", "4f", "1/3", "2/3", 0.0651], ["Al", "2a", 0, 0, 0], ["Al", "6h", 0.8293, 0.6586, 0.25]]}}, "values": {"volume_Å3_per_atom": 17.51, "density_g_per_cm3": 4.59, "formation_energy_eV_per_atom": -0.638, "band_gap_eV": 0.0, "magnetic_order": "none"}, "notes_on_the_results": {"notes": ["Relaxed ZrAl₂: space group P6_3/mmc, 12 atoms in the primitive cell, 17.51 Å³ per atom, 4.59 g/cm³", "Neighbours: Zr has 12 Al (6 at 3.08, 3 at 3.10 and 3 at 3.14 Å) and 4 Zr (1 at 3.20 and 3 at 3.26 Å). Al1 has 6 Al at 2.68 Å and 6 Zr at 3.10 Å [icosahedron]. Al2 has 6 Al (2 at 2.57, 2 at 2.68 and 2 at 2.70 Å) and 6 Zr (4 at 3.08 and 2 at 3.14 Å) [icosahedron].", "Formation energy: −0.638 eV per atom, from hcp Zr (space group P6_3/mmc) and fcc Al (space group Fm-3m).", "Magnetism: no moments. No lower state with moments came from a search in r²SCAN.", "r²SCAN had relaxed the crystal to 17.58 Å³ per atom.", "Band gap (PBE0): none, so it is a metal."]}, "run_times": {"this_calculation": ["r²SCAN single point, 7 runs (12 atoms): from 5 s (196 k-points, light settings) to 14 s (600 k-points) on 4 vCPUs, summing to 53 s.", "r²SCAN relaxation (12 atoms, 245 k-points, 5 steps): 5 s on 16 vCPUs (AMD EPYC).", "PBE0 relaxation (12 atoms, 75 k-points, 5 steps): 62 s on 16 vCPUs (AMD EPYC).", "Together these used 21 vCPU-minutes."]}}